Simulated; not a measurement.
{"formula": "YSi2", "space_group": "I4_1/amd", "property": "dilute substitutional solute", "of": {"solute": "Ni"}, "method": {"name": "r²SCAN supercell, relaxed in a fixed cell and corrected for its strain", "program": "dft", "known_error": "In pure non-magnetic metals, plain r²SCAN missed 22 measured heats of solution by 0.13 eV on average and up to 0.5, 32 changes of volume by 0.6 Å³ and up to 3.8, with transition metals' the worst, and 18 bindings with a vacancy by 0.07 eV and up to 0.2, and all three heats at saturation were 0.3 to 0.7 eV too high; no compound was checked."}, "notes": ["One atom of Ni took the place of one of Si or Y in a supercell of 54 atoms that repeats every 11.1 Å, and the atoms were relaxed in the fixed cell. Each of two unlike sites was calculated.", "No site between the atoms was calculated. Each relaxation kept its starting symmetry, so a lower form with less would have been missed. Zero-point motion and the entropy of vibrations are left out."], "caution": "The crystal's structure or ground state is in some doubt; see the notes after the results.", "values": {"replaces": "Si", "heat_of_solution_from_its_element_eV": -2.32, "chemical_potential_of_the_replaced_atom_for_that_heat_from_its_element_eV": 0.0, "heat_of_solution_at_saturation_eV": -0.7, "change_of_volume_Å3_per_solute_atom": -9.1}, "structure": {"origin_choice": 2, "cell": {"a": 4.01, "c": 14.324}, "sites": [["Y", "4a", 0, 0.75, 0.125], ["Si", "8e", 0, 0.25, 0.2922]], "relaxed_in": "r²SCAN", "starting_structure": "a calculated one from the Materials Project"}, "ground_state": {"method": "r²SCAN", "program": "dft", "energy_above_hull_meV_per_atom": 78, "magnetic_order": "none"}, "notes_on_the_results": {"notes": ["Its heat of solution on Si is −2.32 eV, counted from ferromagnetic fcc Ni (space group Fm-3m), so dissolving it gives off heat. That is for the growth of the host that favours the solute most, with a chemical potential, counted from the element at 0 K, of 0.00 eV for Si, in equilibrium with solid Y₃Si₅ from our own calculations. It would be 2.77 eV on Y, in the growth that favours each. At saturation the heat on Si is −0.70 eV, with chemical potentials, counted from the elements at 0 K, of −1.62 eV for Ni and 0.00 eV for Si, in equilibrium with solid Y₃Si₅ from our own calculations and solid YNiSi₃ from the Materials Project. That heat depends on how stable solid Y₃Si₅ really is, for which only a predicted structure was used. With little or no cost even then, it may dissolve far beyond the dilute limit, or form a compound that isn't listed. The host lies 78 meV per atom above its competing phases, which set the chemical potentials. Its own atoms' are on average that much higher, and one element's may be several times that, which would shift the heats.", "Relaxing moves the nearest atoms: 3 Si by 0.15 Å inwards on average. By the cell's stress and the host's bulk modulus, each atom of Ni would shrink the crystal by 9.1 Å³, or 47% of a mean atom's volume. For the fixed cell's strain, 0.01 eV has been taken off its energy there. The Ni has next to no moment.", "The remaining notes are on the crystal's structure and ground state.", "Learned potentials relaxed some other structures of this formula and put them higher, and DFT didn't calculate them, so one may still be lower."]}, "run_times": {"this_property": ["Choice of a supercell: 2 s on 16 vCPUs (Intel Xeon).", "r²SCAN single point, 3 runs (6 atoms, 1,152 k-points): 6 to 14 s each on 4 vCPUs, summing to 32 s.", "r²SCAN single point, 4 runs (54 atoms): from 41 s (16 k-points, spin-polarised) to 79 s (128 k-points) on 16 vCPUs (AMD EPYC), summing to 3.9 min.", "r²SCAN relaxation in a fixed cell, 7 runs (54 atoms, 16 k-points): from 18 s (4 steps) to 80 s (spin-polarised, 6 steps) on 16 vCPUs (AMD EPYC), summing to 5.2 min.", "Together these used 2.5 vCPU-hours.", "Its runs, timed or not, include those on the perfect crystal, but not any shared ones behind its elements' energies and its competing phases."]}}